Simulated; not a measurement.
{"formula": "RbNiPu2Se4", "space_group": "Cmcm", "property": "altermagnetism and spin splitting", "method": {"name": "r²SCAN+rVV10", "program": "dft", "known_error": "Its classing of a given order agreed with a second analysis for all 137 antiferromagnets in our tests, so it is as sure as the calculated order and structure."}, "notes": ["In the calculated order, spins are opposed in all of the Ni–Pu pairs at 3.43 Å and in none of the Ni–Ni pairs at 4.15 Å. The real crystal's pattern can be another.", "The values leave out spin–orbit coupling.", "The remaining notes are on the crystal's structure and ground state.", "A partly filled 5f shell has several states in r²SCAN, and a calculation can end in one that is up to 0.1 eV per atom above the lowest, with another gap and another ranking of the magnetic orders. In our tests, r²SCAN's volumes for metals with moments on plutonium ran from 6% too small to 10% too large.", "The moments on plutonium are the spins alone, without the orbital moment, which opposes the spin and is usually as large or larger. The real moments on plutonium, and their order, may be quite different, and in many such metals they vanish. With five 5f electrons plutonium's real moment is about 1 μB at most, and with six it is zero, so a larger spin here doesn't mean a larger real moment.", "DFT can miss strong correlation in the 5f bands of plutonium, so the real states at the Fermi level may be quite different.", "Without a U, r²SCAN+rVV10 can turn an insulating sulfide or selenide with moments into a metal, as r²SCAN did GaV₄S₈ in our tests, though most such metals had no gap in HSE06 either.", "r²SCAN+rVV10 can give a metal moments that are too large, or that the real one lacks, and can choose the wrong order."], "caution": "The crystal's structure or ground state is in some doubt; see the notes after the results.", "values": {"is_altermagnet": false, "largest_spin_moment_within_a_sphere_μB": 4.82}, "structure": {"cell": {"a": 4.155, "b": 14.52, "c": 14.178}, "sites": [["Rb", "4c", 0, 0.1061, 0.25], ["Ni", "4c", 0, 0.8406, 0.25], ["Pu", "8f", 0, 0.366, 0.0589], ["Se", "4a", 0, 0, 0], ["Se", "4c", 0, 0.424, 0.25], ["Se", "8f", 0, 0.2602, 0.6157]], "relaxed_in": "r²SCAN+rVV10", "starting_structure": "a calculated one from the Alexandria database"}, "ground_state": {"method": "r²SCAN+rVV10", "program": "dft", "energy_above_hull_meV_per_atom": 29, "magnetic_order": "antiferromagnetic", "kind_of_order_is_decided_in_this_method": false}, "notes_on_the_results": {"notes": ["It isn't an altermagnet, since a translation takes one spin's atoms to the other's, which makes the two spins' bands the same at every k-point. None of the orders that were searched is one.", "The remaining notes are on the crystal's structure and ground state.", "The magnetic order is undecided, since the lowest states are too close to rank with confidence."]}}